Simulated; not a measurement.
{"formula": "Zr2RhIrBi2", "space_group": "Pm", "property": "orbital make-up of the electronic states", "method": {"name": "r²SCAN, with Löwdin's projections of the states", "program": "our DFT code", "known_error": "In our tests on 61 crystals, our DFT code and VASP agreed within 0.05 eV on a centre and 1 point on a share nine times in ten, but another choice of orbitals often changes a share by 10 to 60% of itself, and typically moves a centre by 0.1 eV, or by 0.3 for an early metal's d and 0.7 for a metal's p."}, "notes": ["Our DFT code projects the states on free atoms' orbitals, made orthogonal by Löwdin's method, and our own script averages over energy, so counts and shares are approximate.", "A shell's centre is the mean energy of the middle 80% of its filled states, over all its element's atoms, and its marks are the means around their 10% and 90% points. Its count includes its share of the bonds, so a formally empty shell has one too.", "Energies are from the valence-band top, and states are counted down to −12 eV, or −17 for Zr 4d, Bi 6s and Bi 6p. A shell may have gaps between its marks, so its centre is a mean and needn't be a level. Weight in a distant band can pull a mark far out, and the centre too.", "The shares of the highest filled and the lowest empty state are means over any states that are degenerate with them. Those within 0.3 eV can differ, since a flatter band nearby can outweigh that state.", "The rest of the states lies in shells that aren't named, such as most elements' outer s, or in no orbital, as between the atoms. At the lowest empty state it is so large that the named shells are a poor description. Most metals' empty p shells aren't projected on, so their neighbours' counts and shares take in part of that weight.", "These states are calculated without spin–orbit coupling, which would split Bi 6p and Ir 5d."], "caution": "The crystal's structure or ground state is in some doubt; see the notes after the results.", "structure": {"cell": {"a": 7.871, "b": 4.544, "c": 15.067, "beta": 100.01}, "sites": [["Zr", "1a", 0, 0, 0], ["Zr", "1a", 0.249, 0, 0.749], ["Zr", "1a", 0.4984, 0, 0.4986], ["Zr", "1a", 0.7494, 0, 0.2493], ["Zr", "1b", 0.002, 0.5, 0.5001], ["Zr", "1b", 0.2513, 0.5, 0.2501], ["Zr", "1b", 0.5012, 0.5, 0.0001], ["Zr", "1b", 0.7519, 0.5, 0.7498], ["Rh", "1a", 0.0628, 0, 0.1879], ["Rh", "1a", 0.5632, 0, 0.6868], ["Rh", "1a", 0.8128, 0, 0.4366], ["Rh", "1b", 0.5635, 0.5, 0.1878], ["Ir", "1a", 0.3128, 0, 0.9371], ["Ir", "1b", 0.0625, 0.5, 0.687], ["Ir", "1b", 0.3124, 0.5, 0.4367], ["Ir", "1b", 0.8131, 0.5, 0.9369], ["Bi", "1a", 0.122, 0, 0.3737], ["Bi", "1a", 0.3755, 0, 0.1261], ["Bi", "1a", 0.6245, 0, 0.8732], ["Bi", "1a", 0.8719, 0, 0.623], ["Bi", "1b", 0.1261, 0.5, 0.8749], ["Bi", "1b", 0.3787, 0.5, 0.6255], ["Bi", "1b", 0.6282, 0.5, 0.3745], ["Bi", "1b", 0.8763, 0.5, 0.1261]], "relaxed_in": "r²SCAN", "starting_structure": "a calculated one from the Open Quantum Materials Database"}, "values": {"filled_shells": {"Zr 4d": {"electrons_per_atom": 3.0, "centre_eV": -2.09, "lower_mark_eV": -5.3, "upper_mark_eV": -0.5}, "Rh 4d": {"electrons_per_atom": 8.4, "centre_eV": -2.56, "lower_mark_eV": -4.1, "upper_mark_eV": -1.2}, "Ir 5d": {"electrons_per_atom": 8.1, "centre_eV": -2.71, "lower_mark_eV": -4.3, "upper_mark_eV": -1.2}, "Bi 6s": {"electrons_per_atom": 1.6, "centre_eV": -11.46, "lower_mark_eV": -11.9, "upper_mark_eV": -8.3}, "Bi 6p": {"electrons_per_atom": 3.5, "centre_eV": -3.27, "lower_mark_eV": -5.2, "upper_mark_eV": -0.8}}, "shares_within_0.3_eV_of_the_valence_band_top_percent": {"Zr 4d": 75, "Bi 6p": 14, "Ir 5d": 3, "Rh 4d": 3, "the rest": 6}, "shares_within_0.3_eV_of_the_conduction_band_bottom_percent": {"Bi 6s": 32, "Zr 4d": 17, "Rh 4d": 5, "Ir 5d": 4, "Bi 6p": 3, "the rest": 39}, "shares_of_the_highest_filled_state_percent": {"Zr 4d": 85, "Bi 6p": 8, "the rest": 6}, "shares_of_the_lowest_empty_state_percent": {"Bi 6s": 43, "Bi 6p": 2, "Zr 4d": 2, "Ir 5d": 1, "Rh 4d": 1, "the rest": 51}}, "ground_state": {"method": "r²SCAN", "program": "our DFT code", "energy_above_hull_meV_per_atom": 0, "magnetic_order": "none"}, "notes_on_the_results": {"notes": ["The remaining notes are on the crystal's structure and ground state.", "The ground state's band edges weren't searched for again with spin–orbit coupling, so its gap with that may be too wide.", "Spin–orbit coupling narrows the gap in r²SCAN little, if at all. In our tests on such compounds of Pb, Bi or Po, that gap was typically 20 to 30% narrower than HSE06's, which may itself be too wide."]}, "run_times": {"this_property": ["Our DFT code, r²SCAN single point with density of states (24 atoms, 84 k-points, 336-point k-mesh for the density of states): 4.5 min on 16 vCPUs (AMD EPYC)."]}}